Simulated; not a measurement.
{"formula": "BaMg2Ag2", "space_group": "I4/mmm", "property": "optical response and colour of a metal", "method": {"name": "r²SCAN", "program": "dft", "known_error": "In our tests on 21 metals, its reflectance near 633 nm missed the measured one by 4 percentage points in the median, but by 19 to 28 in copper, TiN and AuAl₂, and in an earlier test by 38 in VN."}, "notes": ["The spectrum is that of independent particles, without local fields or spin–orbit coupling. The free electrons' damping isn't calculated, but taken as 0.1 eV. The transitions between bands are smeared by 0.1 eV, and their lifetimes, which would smooth peaks and dips, are left out.", "A reflectance is a flat surface's at normal incidence, and the colour is that of its mirror reflection in daylight. They and ε are means over polarisations. The film is free-standing and has that mean ε, and the sunlight is AM1.5G. The sphere is far smaller than the wavelength, and a value for a range is a mean over photon energy.", "r²SCAN puts the filled d bands of Ag too high, so any transitions from them begin too low, in a true metal by some tenths of an eV.", "The lowest plasmon is taken as the first energy at which ε₁ rises through zero with an ε₂ under 2, or under 5 if that zero is sharp. The strongest peak of energy loss can lie far higher.", "The remaining notes are on the crystal's structure and ground state.", "Another structure of this formula, one from OQMD in space group I4/mmm too but with its atoms arranged differently, lies 64 meV per atom below the crystal."], "values": {"unscreened_plasma_energy_of_free_electrons_eV": 4.66, "least_unscreened_plasma_energy_over_polarisations_eV": 3.77, "polarisation_of_plasmon_and_onset": "across c", "lowest_plasmon_eV": 7.95, "interband_onset_eV": null, "reflectance_percent": {"450 nm": 68, "550 nm": 73, "633 nm": 73, "650 nm": 74}, "permittivity_at_633_nm": {"ε1": -12, "ε2": 10}, "interband_ε2": {"0.5 eV": 78, "0.75 eV": 50, "1 eV": 33, "1.25 eV": 23, "1.5 eV": 18, "2 eV": 9.7, "3 eV": 3.9, "5 eV": 2.5}, "plasmonic_quality_−ε1/ε2_at_633_nm": 1.2, "colour_CIELAB": {"L*": 88, "a*": -2, "b*": 4, "C*": 4}, "sunlight_absorbed_by_an_opaque_piece_percent": 26, "daylight_through_a_10_nm_film_percent": 39, "width_of_hyperbolic_range_eV": 0.0, "absorption_of_a_small_sphere_in_water_um2_per_um3": {"400 to 700 nm": 32, "700 to 1350 nm": 4.1}, "mean_interband_ε2_from_800_to_2500_nm": 37}, "structure": {"cell": {"a": 5.107, "c": 10.527}, "sites": [["Ba", "2a", 0, 0, 0], ["Mg", "4e", 0, 0, 0.3514], ["Ag", "4d", 0, 0.5, 0.25]], "relaxed_in": "r²SCAN", "starting_structure": "a calculated one from the Alexandria database"}, "ground_state": {"method": "r²SCAN", "program": "dft", "energy_above_hull_meV_per_atom": 78, "magnetic_order": "none"}, "notes_on_the_results": {"notes": ["The free electrons' plasma energy is 4.66 eV (5.0 across c and 3.8 along c). The plasmon is given for light polarised across c, where the crystal conducts best. With the transitions between bands, the lowest plasmon lies at 7.95 eV, where that polarisation's ε₁ rises through zero and ε₂, with the free electrons' part, is 0.89. By axis, the lowest plasmons are: 7.95 eV across c and 4.75 eV along c.", "Up to 8 eV, the mean ε₂ of the transitions between bands has a local peak of 3.2 at 5.4 eV. For light polarised across c, the ε₂ of the transitions between bands is already over 1 at 0.3 eV, the lowest energy that is looked at, so no onset is given. A clear window, in which it stays under 1 just above the plasmon, is looked for only where the plasmon lies under 5 eV.", "Between 0.5 and 5 eV, a small sphere of it in water absorbs with its most prominent peak at 3.69 eV, where its cross-section for each volume is 142 μm² per μm³ and ε is −2.7 + 2.5i. The sphere's plasmon needs ε₁ near −3.5 and a small ε₂.", "From 4.75 eV to 5.28 eV, ε₁ is negative for one polarisation and positive for another. But to count as hyperbolic it has to be larger in size than ε₂ in both, and no such range is 0.05 eV wide. Within that stretch it comes nearest at 4.95 eV, where ε is −0.71 + 2.4i across c and 0.70 + 2.4i along c."]}, "run_times": {"this_property": ["r²SCAN single point with independent-particle optics (5 atoms, 432 k-points, 79 bands, k·p interpolation between the k-points): 42 s on 4 vCPUs (Intel Xeon)."]}}